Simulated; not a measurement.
{"material": "Cu₅Sn₄ with Ni on 2 of 15 Cu sites and Ga on 4 of 12 Sn sites", "family": "alloyed compounds of solder joints and wire bonds", "design": {"compound": "Cu5Sn4", "pad_additive": "Ni", "pad_percent": 10, "solder_additive": "Ga", "solder_percent": 30}, "formula": "Cu13Ni2Sn8Ga4", "started_from": "a structure of the plain compound from a list of calculated crystals, which a learned potential may have relaxed", "space_group_of_that_start": "C2", "method": "r²SCAN, at 0 K, with the cell and atoms relaxed and without spin–orbit coupling", "check_against_measurements": {"summary": "For plain compounds the change of volume passed its check against diffraction, where differences between two missed by 1.6 percentage points (root mean square, 106 crystals), or 2.1 for those of Fe and Co (19). So did an additive's effect on it in alloys without Fe or Co, missing by 0.8 in 10 series. The heat was compared with calorimetry on 52 crystals, and on 11 additions, whose effects it missed by 3.7 kJ for each mole of atoms, against a bar of 2.5, and the energy above rivals is unchecked.", "properties": {"change of volume": {"bar": "missed, with an error in an additive's effect of 1.01 percentage points in alloys with Fe or Co, the only ones that missed, against a bar of 1 and 1.7 for predicting no change", "least_change_taken_as_resolved": "2.2 percentage points"}, "heat of reaction": {"bar": "missed, with an error in a change of 11 kJ for each mole of atoms, against a bar of 8 and 27 for predicting no change", "least_change_taken_as_resolved": "11.1 kJ/mol of atoms"}}}, "warnings": "The compound is in the lowest of the ordered structures that were tried, which isn't always the one that is known, and it may form only when hot or under pressure. Most measured compounds of Cu, Ni, Fe and Co give out more heat than is calculated, so a positive heat needn't mean that one doesn't form. The rivals are the elements and a list of binary compounds, calculated in the same way, with no solid solutions or ternary compounds. Phonons aren't tested.", "volume_change_on_forming_from_the_solid_elements_percent": -6.96, "heat_of_formation_kJ_per_mole_of_atoms": -9.75, "energy_above_its_rivals_kJ_per_mole_of_atoms": 2.21, "rivals_lowest_mixture_by_shares_of_the_atoms": {"Cu": 0.102, "Cu9Ga4": 0.12, "CuSn": 0.593, "Ni2Ga3": 0.185}, "largest_move_of_an_atom_on_relaxing_angstrom": 0.16, "largest_strain_of_the_cells_shape_percent": 1.6, "passes_the_test_of_stability": true, "test_of_stability": "On relaxing, no atom moves by over 0.6 Å and the cell's shape strains by at most 12%. The crystal also lies at most 5 kJ for each mole of atoms above its rivals, or, if the compound without additives already lies above its own rivals, at most 5 kJ more than that.", "volume_cubic_angstrom_per_atom": 16.093, "density_g_per_cm3": 8.301, "structure_before_relaxing": {"cell_angstrom": [[6.1787, -3.5611, 0.0], [6.1787, 3.5611, 0.0], [-0.0946, 0.0, 9.886]], "symbols": ["Cu", "Cu", "Cu", "Cu", "Cu", "Ni", "Ni", "Cu", "Cu", "Cu", "Cu", "Cu", "Cu", "Cu", "Cu", "Sn", "Sn", "Sn", "Sn", "Ga", "Ga", "Sn", "Sn", "Ga", "Ga", "Sn", "Sn"], "fractional_positions": [[0.32092, 0.67908, 0.0], [0.97927, 0.00331, 0.37663], [0.99669, 0.02073, 0.62337], [0.99635, 0.98901, 0.12533], [0.01099, 0.00364, 0.87467], [0.97402, 0.68583, 0.25008], [0.31417, 0.02598, 0.74992], [0.66216, 0.68824, 0.37706], [0.31176, 0.33785, 0.62294], [0.64706, 0.68646, 0.12528], [0.31354, 0.35294, 0.87472], [0.29863, 0.38073, 0.12536], [0.61927, 0.70137, 0.87464], [0.29411, 0.36816, 0.37626], [0.63184, 0.70589, 0.62374], [0.67828, 0.32172, 0.0], [0.65138, 0.34862, 0.5], [0.62235, 0.05179, 0.24968], [0.94821, 0.37765, 0.75032], [0.31383, 0.04447, 0.01943], [0.95553, 0.68617, 0.98057], [0.31209, 0.02528, 0.48002], [0.97472, 0.68791, 0.51998], [0.34171, 0.67776, 0.26952], [0.32224, 0.65829, 0.73048], [0.96978, 0.32859, 0.24983], [0.67141, 0.03022, 0.75017]]}, "structure_after_relaxing": {"cell_angstrom": [[6.0934, -3.5524, 0.0135], [6.0934, 3.5524, 0.0135], [-0.0722, 0.0, 10.0367]], "symbols": ["Cu", "Cu", "Cu", "Cu", "Cu", "Ni", "Ni", "Cu", "Cu", "Cu", "Cu", "Cu", "Cu", "Cu", "Cu", "Sn", "Sn", "Sn", "Sn", "Ga", "Ga", "Sn", "Sn", "Ga", "Ga", "Sn", "Sn"], "fractional_positions": [[0.31091, 0.68909, 0.0], [0.98357, 0.00829, 0.37442], [0.99171, 0.01643, 0.62558], [1.00513, 0.99142, 0.12409], [0.00858, -0.00513, 0.87591], [0.98575, 0.68631, 0.24745], [0.31369, 0.01425, 0.75255], [0.64449, 0.68446, 0.37229], [0.31554, 0.35551, 0.62771], [0.63331, 0.69429, 0.12473], [0.30571, 0.36669, 0.87527], [0.29838, 0.36821, 0.12059], [0.63179, 0.70162, 0.87941], [0.30836, 0.36654, 0.37362], [0.63346, 0.69164, 0.62638], [0.67462, 0.32538, 0.0], [0.65028, 0.34972, 0.5], [0.6254, 0.04064, 0.24104], [0.95936, 0.3746, 0.75896], [0.31519, 0.04312, 0.00351], [0.95688, 0.68481, 0.99649], [0.31512, 0.02275, 0.48963], [0.97725, 0.68488, 0.51037], [0.32982, 0.6842, 0.25925], [0.3158, 0.67018, 0.74075], [0.97627, 0.33409, 0.24254], [0.66591, 0.02373, 0.75746]]}, "additives_sites": "One ordered arrangement, the lowest that the learned potential PET-MAD found on relaxing candidates. It also gave the starting volume.", "run_times": ["search of arrangements with the learned potential PET-MAD (27 atoms): 134 s on 16 vCPUs (AMD EPYC).", "r²SCAN relaxation of the cell, 2 runs (27 atoms): 680 to 840 s each on 16 vCPUs (AMD EPYC).", "r²SCAN bands in the DFT code (27 atoms): 154 s on 16 vCPUs (AMD EPYC)."]}